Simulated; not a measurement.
{"formula": "Cu2Ga2Te3S", "space_group": "C2", "property": "point defect", "of": {"defect": "V on Cu's site"}, "method": {"name": "HSE06 supercell at one k-point, with the atoms held where r²SCAN+rVV10 left them after a search in PBEsol, and corrected for its size", "program": "VASP 6.6.1, with our DFT code for the band gap and the permittivities, and pydefect 0.10.1 for the correction", "known_error": "Twelve levels of V to Ni in five semiconductors, none an oxide or halide, lay 0.2 eV too near the valence band on average and up to 0.75."}, "notes": ["Charges from +4 to −4 were calculated, in a supercell of 48 atoms whose images lie 10.9 Å apart. There, at one mean-value k-point, away from Γ, VASP relaxed 54 defect structures with PBEsol, and then, with r²SCAN+rVV10, the best at each charge that the defect held. A relaxation stops, often at its first step in the second functional, once it is predicted to gain under 4 meV more in the first or 8 meV in the second, and that gain is counted. One that runs out of steps may have up to 50 meV left. The size correction (after Kumagai and Oba) uses a static permittivity of 12.4 to 13.4 by axis.", "Where V has a partly filled d or f shell, its levels are less sure, since its structures and spins come from semilocal functionals, and a hybrid too can misplace such a shell.", "Only the nearest neighbours are listed, so longer bonds may be left out.", "The remaining notes are on the crystal's structure and ground state.", "r²SCAN+rVV10 puts Cu's and Ag's filled d levels too high, so such a compound's gap is typically 0.6 to 1.1 eV too narrow, and can close."], "values": {"host_band_gap_eV": 1.48, "stable_charges": [1, 0], "transition_levels": [{"charges": "+1/0", "above_valence_band_eV": 1.18, "below_conduction_band_eV": 0.3}]}, "structure": {"cell": {"a": 12.885, "b": 5.837, "c": 5.816, "beta": 116.17}, "sites": [["Cu", "4c", 0.113, 0, 0.8357], ["Ga", "4c", 0.1194, 0.4545, 0.3866], ["Te", "2a", 0, 0.7312, 0], ["Te", "4c", 0.2495, 0.7221, 0.7656], ["S", "2b", 0, 0.2252, 0.5]], "relaxed_in": "r²SCAN+rVV10", "starting_structure": "a calculated one, made by putting other elements into a structure from the Materials Project or the Crystallography Open Database and relaxing it with the learned potential PET-OMat"}, "ground_state": {"method": "r²SCAN+rVV10", "program": "our DFT code", "energy_above_hull_meV_per_atom": 29, "magnetic_order": "none"}, "notes_on_the_results": {"notes": ["VASP then ran HSE06 on six of the defect's structures and on the perfect cell, with the atoms held. Those are the states that were stable in r²SCAN or might become so, with any other spin that lay lowest in PBEsol but that neither of the two could hold, and the hybrid hasn't tested any other charge. The valence-band top is the perfect cell's highest level, moved by r²SCAN's step from its k-point to the true top, and the gap of 1.5 eV is HSE06's by our DFT code. These values leave out spin–orbit coupling, which narrows the ground state's gap by 0.09 eV.", "As the Fermi level rises through the gap, the defect's charge goes from +1 to 0. (+1/0) lies 1.18 eV above the valence-band top and 0.30 eV below the conduction-band bottom. No negative state was found to be stable in the gap (though the crossing (0/−2) lies only 0.09 eV inside the conduction band).", "Counting from the valence-band top, the study from r²SCAN+rVV10's energies, in the same gap, has (+2/+1) at 0.11 eV; (+1/0) at 1.19 eV; (0/−2) at 1.47 eV.", "At a charge of +1, with three unpaired electrons and 92% of the atoms' spin on one V, it has 1 S at 2.36 Å and 3 Te at 2.70 to 2.74 Å, where Cu had 1 S at 2.27 Å and 3 Te at 2.55 to 2.59 Å, and lies 0.3 Å off the site. At a charge of 0, with four unpaired electrons and 87% of the atoms' spin on one V, it has 1 S at 2.35 Å and 3 Te at 2.71 to 2.74 Å, where Cu had 1 S at 2.27 Å and 3 Te at 2.55 to 2.59 Å, and lies 0.3 Å off the site.", "In HSE06 some of the charge is in a band at a charge of +4, so that state is left out."]}, "run_times": {"this_property": ["Our DFT code, r²SCAN single point, 2 runs (8 atoms): 10 s (48 k-points) and 20 s (200 k-points) on 4 vCPUs (AMD EPYC).", "Our DFT code, r²SCAN single point with band energies, 2 runs (8 atoms): 8 s (5×5×5 k-mesh, bands at 4 k-points) and 17 s (135 k-points, bands at 179 k-points) on 16 vCPUs.", "Our DFT code, r²SCAN single point with band energies (8 atoms, 135 k-points, bands at 5 k-points): 18 s on 4 vCPUs (AMD EPYC).", "Our DFT code, HSE06 single point with band energies (8 atoms, 75 k-points, bands at 2 k-points): 91 s on 16 vCPUs (AMD EPYC).", "Our DFT code, r²SCAN DFPT Γ-point phonons, permittivity and Born charges with their ground state (8 atoms, 135 k-points, 320-point k-mesh for the density and further k-points of its own for the field's response): 5.6 min on 4 vCPUs (AMD EPYC 9R45).", "pydefect, finite-size charge corrections, 65 runs: 2 to 3 s each on 4 vCPUs, summing to 2.2 min.", "Its runs, timed or not, include those on the perfect crystal, and the semilocal search for the defect's structures."]}}